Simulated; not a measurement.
{"formula": "Ce2Ni5B4", "space_group": "C2/m", "property": "a calculation that gave no result", "of": {"calculation": "a slab", "settings": {"faces": 3, "most_electrons": 2100, "hybrid_electrons": 1200, "states": true, "thickness": 12, "hybrid": false}, "face": "(2 0 -1)"}, "method": {"name": "a slab, for the crystal as relaxed in r²SCAN", "program": "dft"}, "notes": ["The remaining notes are on the crystal's structure and ground state.", "r²SCAN leaves the 4f electron of trivalent Ce at the Fermi level, which can make an insulator a metal. A partly filled 4f shell has several states in r²SCAN, and a calculation can end in one that is up to 0.1 eV per atom above the lowest.", "r²SCAN can give a metal moments that are too large, or that the real one lacks, and can choose the wrong order."], "caution": "Some of these results are doubtful; see the notes after them.", "structure": {"cell": {"a": 9.653, "b": 5.097, "c": 6.603, "beta": 124.32}, "sites": [["Ce", "4i", 0.268, 0, 0.8472], ["Ni", "2a", 0, 0, 0], ["Ni", "8j", 0.0789, 0.2552, 0.374], ["B", "4i", 0.2217, 0, 0.334], ["B", "4i", 0.4037, 0, 0.3571]], "relaxed_in": "r²SCAN", "starting_structure": "a calculated one from the Materials Project"}, "ground_state": {"method": "r²SCAN", "program": "dft", "energy_above_hull_meV_per_atom": 14, "magnetic_order": "antiferromagnetic"}, "notes_on_the_results": {"notes": ["Those differ slightly, which adds to the error of any difference between the runs, and can by itself fail a check.", "The slab of (2 0 -1) gave no values. A run needed more time or memory than it was given."]}, "run_times": {"this_calculation": ["The learned potential PET-OMat, first guess at the structure, which DFT may not use (22 atoms): 9 s on 4 vCPUs (AMD EPYC).", "The learned potential PET-OMat, screening and relaxations of candidate slabs, 4 runs: from 69 s (at most 96 atoms, 1 face) to 5.8 min (at most 96 atoms, 12 faces) on 16 vCPUs (AMD EPYC), summing to 9.8 min.", "r²SCAN relaxation in a fixed cell, with its SCF unconverged, 3 runs (32 k-points, spin-polarised, cell with vacuum): from 34 min (44 atoms) to 92 min (66 atoms) on 16 vCPUs (AMD EPYC), summing to 3.1 h.", "r²SCAN relaxation in a fixed cell (44 atoms, 32 k-points, spin-polarised, cell with vacuum, 7 steps): 2.5 h on 32 vCPUs (AMD EPYC).", "r²SCAN single point, with its SCF unconverged (44 atoms, 66 k-points, spin-polarised, cell with vacuum): 67 min on 16 vCPUs (AMD EPYC).", "r²SCAN single point (44 atoms, 66 k-points, spin-polarised, cell with vacuum): 4.1 h on 32 vCPUs (Intel Xeon).", "r²SCAN single point, 4 runs (spin-polarised): from 1.8 min (22 atoms, 792 k-points) to 11 min (66 atoms, 54 k-points, cell with vacuum) on 16 vCPUs (AMD EPYC), summing to 20 min.", "r²SCAN relaxation in a fixed cell, 2 runs (spin-polarised, cell with vacuum): 3.9 min (44 atoms, 32 k-points, 5 steps) and 7.7 min (66 atoms, 24 k-points, 6 steps) on 16 vCPUs (AMD EPYC).", "r²SCAN relaxation in a fixed cell, out of memory (66 atoms, 32 k-points, spin-polarised, cell with vacuum): 5 s on 32 vCPUs (AMD EPYC).", "Together these used 287 vCPU-hours."]}}